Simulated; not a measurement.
{"formula": "C2H10MgN8O4", "space_group": "P2_1/c", "property": "orbital make-up of the electronic states", "method": {"name": "r²SCAN+rVV10, with Löwdin's projections of the states", "program": "our DFT code", "known_error": "In our tests on 61 crystals, our DFT code and VASP agreed within 0.05 eV on a centre and 1 point on a share nine times in ten, but another choice of orbitals often changes a share by 10 to 60% of itself, and typically moves a centre by 0.1 eV, or by 0.3 for an early metal's d and 0.7 for a metal's p."}, "notes": ["Our DFT code projects the states on free atoms' orbitals, made orthogonal by Löwdin's method, and our own script averages over energy, so counts and shares are approximate.", "A shell's centre is the mean energy of the middle 80% of its filled states, over all its element's atoms, and its marks are the means around their 10% and 90% points. Its count includes its share of the bonds, so a formally empty shell has one too.", "What a shell has below the lowest energy that is counted, as in the 2s bands of N, O and F, is left out, so its count can be short.", "Energies are from the valence-band top, and states are counted down to −12 eV. A shell may have gaps between its marks, so its centre is a mean and needn't be a level. Weight in a distant band can pull a mark far out, and the centre too.", "The shares of the highest filled and the lowest empty state are means over any states that are degenerate with them. Those within 0.3 eV can differ, since a flatter band nearby can outweigh that state.", "The rest of the states lies in shells that aren't named, such as most elements' outer s, or in no orbital, as between the atoms. Most metals' empty p shells aren't projected on, so their neighbours' counts and shares take in part of that weight.", "The remaining notes are on the crystal's structure and ground state.", "In a crystal of molecules, the gap in r²SCAN+rVV10 was typically 35 to 45% narrower than by G₀W₀ in our tests."], "values": {"filled_shells": {"C 2p": {"electrons_per_atom": 2.6, "centre_eV": -4.33, "lower_mark_eV": -9.4, "upper_mark_eV": -0.2}, "O 2p": {"electrons_per_atom": 5.1, "centre_eV": -3.06, "lower_mark_eV": -6.8, "upper_mark_eV": -0.5}, "N 2p": {"electrons_per_atom": 3.4, "centre_eV": -3.0, "lower_mark_eV": -9.2, "upper_mark_eV": -0.3}, "H 1s": {"electrons_per_atom": 0.4, "centre_eV": -5.95, "lower_mark_eV": -8.1, "upper_mark_eV": -3.2}}, "shares_within_0.3_eV_of_the_valence_band_top_percent": {"N 2p": 58, "C 2p": 21, "O 2p": 19, "the rest": 2}, "shares_within_0.3_eV_of_the_conduction_band_bottom_percent": {"N 2p": 90, "C 2p": 3, "H 1s": 1, "O 2p": 1, "the rest": 5}, "shares_of_the_highest_filled_state_percent": {"N 2p": 65, "C 2p": 32, "O 2p": 3}, "shares_of_the_lowest_empty_state_percent": {"N 2p": 91, "C 2p": 2, "O 2p": 1, "the rest": 6}}, "structure": {"cell": {"a": 5.677, "b": 11.589, "c": 6.739, "beta": 96.77}, "sites": [["Mg", "2a", 0, 0, 0], ["C", "4e", 0.0774, 0.2214, 0.4842], ["O", "4e", 0.2259, 0.5447, 0.7494], ["O", "4e", 0.2303, 0.5486, 0.3023], ["N", "4e", 0.1632, 0.1728, 0.0186], ["N", "4e", 0.2452, 0.1421, 0.5297], ["N", "4e", 0.392, 0.1879, 0.0882], ["N", "4e", 0.4405, 0.2025, 0.5947], ["H", "4e", 0.1028, 0.7015, 0.0746], ["H", "4e", 0.2401, 0.013, 0.3565], ["H", "4e", 0.2519, 0.0117, 0.705], ["H", "4e", 0.3299, 0.6098, 0.796], ["H", "4e", 0.3841, 0.5881, 0.3403]], "relaxed_in": "r²SCAN+rVV10", "starting_structure": "a measured one from the Crystallography Open Database"}, "ground_state": {"method": "r²SCAN+rVV10", "program": "our DFT code", "energy_above_hull_meV_per_atom": 183, "magnetic_order": "none"}, "run_times": {"this_property": ["Our DFT code, r²SCAN+rVV10 single point with density of states (50 atoms, 60 k-points, 450-point k-mesh for the density of states): 44 s on 16 vCPUs (AMD EPYC)."]}}